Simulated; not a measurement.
{"formula": "BaGa2As2O7", "space_group": "R32", "property": "effective masses", "method": {"name": "r²SCAN without spin–orbit coupling or phonons, as the bare bands' conductivity masses, averaged over each edge's carriers at 300 K", "program": "The DFT code and BoltzTraP2 26.3.1", "known_error": "We have no test on bands as narrow as its holes', whose masses depend strongly on the functional, and whose real carriers often hop as small polarons, while in our tests the electrons' masses of 12 semiconductors were 8% off HSE06's."}, "notes": ["A carrier's mass is the harmonic mean over directions.", "The distance to the next band is the least at one k-point, among the states within 0.1 eV of the edge.", "Coordinates of k are in the reciprocal axes of the conventional cell.", "The remaining notes are on the crystal's structure and ground state.", "The gap in r²SCAN is typically 20 to 30% too narrow, by our tests."], "structure": {"cell": {"a": 5.357, "c": 25.048}, "sites": [["Ba", "3a", 0, 0, 0], ["Ga", "6c", 0, 0, 0.4296], ["As", "6c", 0, 0, 0.2302], ["O", "3b", 0, 0, 0.5], ["O", "18f", 0.019, 0.5953, 0.9336]], "relaxed_in": "r²SCAN", "starting_structure": "a calculated one, made by putting other elements into a structure from the Materials Project or the Crystallography Open Database and relaxing it with the learned potential PET-OMat"}, "values": {"electron_mass_mₑ": 1.9, "electron_masses_by_direction_mₑ": {"in the ab plane": 1.4, "along c": 7.8}, "electron_density_of_states_mass_mₑ": 5.6, "effective_density_of_conduction_states_at_300_K_per_cm3": 3.3e+20, "conduction_bottom_at": "near k = (0.3, 0.35, 1)", "distance_to_the_next_conduction_band_eV": 0.65, "hole_mass_mₑ": 4.7, "hole_masses_by_direction_mₑ": {"in the ab plane": 11, "along c": 2.2}, "hole_density_of_states_mass_mₑ": 6.4, "effective_density_of_valence_states_at_300_K_per_cm3": 4e+20, "valence_top_at": "Γ", "distance_to_the_next_valence_band_eV": 0.02}, "ground_state": {"method": "r²SCAN", "program": "dft", "energy_above_hull_meV_per_atom": 0, "magnetic_order": "none"}, "run_times": {"this_property": ["r²SCAN single point with band energies, 2 runs (12 atoms, 49 k-points): 10 s (bands at 1 k-point) and 16 s (bands at 35 k-points) on 4 vCPUs (AMD EPYC).", "r²SCAN single point with band energies, 4 runs (12 atoms, 49 k-points): from 18 s (bands at 218 k-points) to 33 s (bands at 320 k-points) on 16 vCPUs (AMD EPYC), summing to 1.8 min.", "BoltzTraP2, band interpolation and Boltzmann transport (12 atoms, 3 bands, 467 irreducible k-points): 4 s on 4 vCPUs (Intel Xeon).", "Together these used 31 vCPU-minutes."]}}